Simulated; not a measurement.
{"formula": "Nb3Fe8Al", "space_group": "R3m", "property": "magnetic ground state among collinear orders", "method": {"name": "r²SCAN", "program": "dft", "known_error": "On metals of V to Ni other than oxides and halides in our tests, it told rightly whether a magnet has a net moment or is an antiferromagnet in 82 of 96, made strong magnets' net moments 14% too large on average, and gave moments to 13 of 22 that have no magnetic order. Its competing phases and elements may have used any of our builds. Put on one zero, their energies agreed within 0.13 meV per atom in nine of ten, but about one magnetic run in fifty ended in another state."}, "notes": ["The moments are spins alone, and a site's is that within a sphere whose radius is about 0.4 of its atom's shortest bond.", "A label such as Nb1 counts that element's sites, in the structure's order.", "The polarisation is averaged over about 0.1 eV.", "Moments that are too large can reverse the polarisation's sign, as they do in iron.", "r²SCAN puts the magnetic metals Cr, Fe and Co too low in energy beside many of their compounds, so one that has been made can seem unstable, most of all where that element is among its competing phases.", "In our tests r²SCAN made most magnetic metals' net moments too large, a few by over half. A weak moment can be several times too large, and even a large one may not be real."], "caution": "Some of these results are doubtful; see the notes after them.", "values": {"magnetic_order": "ferrimagnetic", "kind_of_order_is_decided_in_this_method": true, "net_moment_μB_per_formula_unit": 15.92, "magnetisation_T": 1.16, "site_moments_μB": {"Nb1": -0.81, "Nb2": -0.32, "Nb3": -0.47, "Fe1": 2.27, "Fe2": 2.5, "Fe3": 2.4, "Fe4": 2.38, "Al": -0.1}, "spin_polarisation_at_fermi_level_percent": 28, "list_of_orders": [{"order": "parallel spins on Fe1, Fe2, Fe3 and Fe4 with Nb1 opposed", "energy_meV_per_magnetic_atom": 0}, {"order": "spins opposed in none of the Fe1–Fe4 pairs at 2.40 Å, none of the Fe1–Fe3 pairs at 2.41 Å, all of the Fe2–Fe3 pairs at 2.43 Å and none of the Fe2–Fe4 pairs at 2.43 Å", "energy_meV_per_magnetic_atom": 26}, {"order": "spins opposed in all of the Fe1–Fe4 pairs at 2.40 Å, none of the Fe1–Fe3 pairs at 2.41 Å, none of the Fe2–Fe3 pairs at 2.43 Å and none of the Fe2–Fe4 pairs at 2.43 Å", "energy_meV_per_magnetic_atom": 27}]}, "structure": {"cell": {"a": 4.831, "c": 23.722}, "sites": [["Nb", "3a", 0, 0, 0], ["Nb", "3a", 0, 0, 0.1268], ["Nb", "3a", 0, 0, 0.5043], ["Fe", "3a", 0, 0, 0.3144], ["Fe", "3a", 0, 0, 0.8145], ["Fe", "9b", 0.167, 0.833, 0.3972], ["Fe", "9b", 0.1671, 0.8329, 0.8984], ["Al", "3a", 0, 0, 0.6277]], "relaxed_in": "r²SCAN", "starting_structure": "a calculated one from the Alexandria database"}, "ground_state": {"method": "r²SCAN", "program": "dft", "energy_above_hull_meV_per_atom": 29}, "notes_on_the_results": {"notes": ["By their coarse meshes of k-points, the list's energies can be several meV off.", "This is the lowest state found from 26 collinear starts. The list's distances and energies, per Fe, are from rougher runs with fewer k-points, on the structure relaxed from parallel spins. With the two compared states relaxed and with the full k-points, the best other state of short period whose large spins aren't parallel (spins opposed in all of the Fe1–Fe4 pairs at 2.40 Å, none of Fe1–Fe3 at 2.41 Å, none of Fe2–Fe3 at 2.43 Å and all of Fe2–Fe4 at 2.43 Å) lies 44 meV per Fe higher. An order that turns over less often, as with two layers up and two down, or unevenly, as with one spin in four, lies closer to parallel spins, at +22 meV per Fe with the full k-points, but isn't counted as the best other state. At least one more order whose period is longer than the shortest in its direction lies closer too, and isn't counted either. The list leaves out further states, from +31 up."]}}